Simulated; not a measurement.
{"formula": "RbNaMnCl4", "space_group": "P2_1/m", "property": "magnetic ground state among collinear orders", "method": {"name": "r²SCAN+U+rVV10 (U = 1.7 eV on Mn)", "program": "dft", "known_error": "On oxides and halides with a U in our tests, it told rightly whether a magnet has a net moment or is an antiferromagnet in 158 of 184, missed measured ordered moments by 0.3 μB on average, and gave an order to 10 of 11 that really have none. Its competing phases and elements may have used any of our builds. Put on one zero, their energies agreed within 0.13 meV per atom in nine of ten, but about one magnetic run in fifty ended in another state."}, "notes": ["The moments are spins alone, and a site's is that within a sphere whose radius is about 0.4 of its atom's shortest bond.", "A label such as Cl1 counts that element's sites, in the structure's order.", "In our tests on five chlorides and bromides, the gap in r²SCAN with a U was up to 1.5 eV too narrow."], "caution": "Some of these results are doubtful; see the notes after them.", "values": {"magnetic_order": "antiferromagnetic", "kind_of_order_is_decided_in_this_method": true, "net_moment_μB_per_formula_unit": 0.0, "site_moments_μB": {"Mn": [4.29, -4.29], "Cl1": [0.03, -0.03], "Cl2": [0.04, -0.04], "Cl3": [0.04, -0.04]}, "list_of_orders": [{"order": "spins opposed in all of the Mn–Mn pairs at 5.19 Å, none at 6.03 Å, none at 6.69 Å and all at 6.78 Å", "energy_meV_per_magnetic_atom": -1.1}, {"order": "spins opposed in all of the Mn–Mn pairs at 5.19 Å, none at 6.03 Å, all at 6.69 Å and all at 6.78 Å", "energy_meV_per_magnetic_atom": -1.1}, {"order": "the ground state's order (spins opposed in all of the Mn–Mn pairs at 5.19 Å, all at 6.03 Å, all at 6.69 Å and none at 6.78 Å)", "energy_meV_per_magnetic_atom": -1.1}, {"order": "spins opposed in all of the Mn–Mn pairs at 5.19 Å, all at 6.03 Å, none at 6.69 Å and none at 6.78 Å", "energy_meV_per_magnetic_atom": -1.0}, {"order": "parallel spins", "energy_meV_per_magnetic_atom": 0}]}, "structure": {"cell": {"a": 6.776, "b": 6.932, "c": 8.673, "beta": 107.19}, "sites": [["Rb", "2e", 0.239, 0.25, 0.0523], ["Na", "2e", 0.2127, 0.25, 0.5527], ["Mn", "2e", 0.7618, 0.25, 0.6671], ["Cl", "2e", 0.5264, 0.25, 0.4099], ["Cl", "2e", 0.5819, 0.25, 0.8608], ["Cl", "4f", -0.0072, 0.496, 0.2843]], "relaxed_in": "r²SCAN+U+rVV10 (U = 1.7 eV on Mn)", "starting_structure": "a calculated one from the Alexandria database"}, "ground_state": {"method": "r²SCAN+U+rVV10", "program": "dft", "energy_above_hull_meV_per_atom": 78}, "notes_on_the_results": {"notes": ["By their coarse meshes of k-points, the list's energies can be several meV off.", "Spins are opposed in all of the Mn–Mn pairs at 5.19 Å and in all at 6.03 Å. The spins form alternating (010) layers, 3.5 Å apart.", "This is the lowest state found from ten collinear starts. The list's distances and energies, per Mn, are from rougher runs with fewer k-points, on the structure relaxed from parallel spins. With the full k-points, and relaxed only where that promised a gain, this state lies 1.1 meV per Mn below parallel spins. Relaxing this order promised next to no gain, so its structure is the one to which the parallel start relaxed. The list leaves out further states, from −1.0 up."]}}